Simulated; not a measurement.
{"formula": "Ba2SiS", "space_group": "Cmcm", "property": "plasma frequency and Fermi velocity", "method": {"name": "r²SCAN+rVV10", "program": "The DFT code and BoltzTraP2 26.3.1", "known_error": "In our tests on 28 metals, its plasma frequencies missed the measured ones by 13% in the median and were mostly too high, most of all in the magnets Fe and FeSn, at 1.7 and 2.6 times the measured."}, "notes": ["BoltzTraP2 interpolated the bands from 385 irreducible k-points. The sums over the Fermi surface are at 300 K, without spin–orbit coupling. The plasma frequency is Drude's, unscreened. All electrons are taken to have one mean free path λ, which isn't calculated. Correlations that make electrons heavier are left out."], "values": {"plasma_frequency_eV": 1.64, "rms_fermi_velocity_1e5_m_per_s": 3.84, "resistivity_times_mean_free_path_1e-16_ohm_m2": 89.7, "lowest_plasma_frequency_eV": 0.57, "highest_plasma_frequency_eV": 2.42, "resistivity_times_mean_free_path_along_best_axis_1e-16_ohm_m2": 47.1, "resistivity_times_mean_free_path_along_worst_axis_1e-16_ohm_m2": 623}, "structure": {"cell": {"a": 4.8, "b": 25.446, "c": 4.262}, "sites": [["Ba", "4c", 0, 0.0662, 0.25], ["Ba", "4c", 0, 0.313, 0.25], ["Si", "4c", 0, 0.4729, 0.25], ["S", "4c", 0, 0.1905, 0.25]], "relaxed_in": "r²SCAN+rVV10", "starting_structure": "a calculated one from the Alexandria database"}, "ground_state": {"method": "r²SCAN+rVV10", "program": "dft", "energy_above_hull_meV_per_atom": 46, "magnetic_order": "none"}, "notes_on_the_results": {"notes": ["The plasma frequency is 2.42 eV along c, 1.37 along a and 0.57 along b, with a root mean square of 1.64. On their own k-mesh, these sums have 0.23 states per eV and atom at the Fermi level.", "The resistivity times λ is 47.1 × 10⁻¹⁶ Ω m² along c, 94.5 along a and 623 along b, with a harmonic mean of 89.7."]}, "run_times": {"this_property": ["r²SCAN+rVV10 single point with band energies, 5 runs (8 atoms, 168 k-points): from 8 s (bands at 65 k-points) to 20 s (bands at 385 k-points) on 16 vCPUs (AMD EPYC), summing to 68 s.", "BoltzTraP2, band interpolation and Boltzmann transport, 3 runs (8 atoms, 3 bands): from 2 s (65 irreducible k-points) to 4 s (385 irreducible k-points) on 4 vCPUs (AMD EPYC), summing to 8 s.", "Together these used 19 vCPU-minutes."]}}